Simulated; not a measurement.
{"formula": "ZnInGaO4", "space_group": "R3m", "property": "point defect", "of": {"defect": "Sc on Zn's site"}, "method": {"name": "r²SCAN supercell at one k-point, searched from several starting structures in PBEsol, corrected for its size, and set against HSE06's band edges, with the energies of the states that are stable or nearly so from a larger supercell of 175 atoms", "program": "VASP 6.6.1, with our DFT code for the band edges and the permittivity, and pydefect 0.10.1 for the correction", "known_error": "Twenty donors' levels were 0.15 eV from measured ones on average, but the seven deeper than 0.1 eV were 0.4 off and the worst 1.4; formation energies were 0.5 eV off for Schottky and Frenkel pairs, nearly all in halides, and a like calculation of neutral oxygen vacancies was 0.8 eV off; those tests had no larger supercell. This method failed a later check on 3d metals on a host atom's site, though it would have passed without the cases in Ge. It missed 8 of 35 measured levels, and we allowed at most a fifth. With each missed one put at a band edge, it was off by 19% of the gap on average, and a guess of mid-gap by 23%. That leaves out 10 more, which it hadn't been run for. Of the 19 in hosts other than Ge it missed 1, and was off by 10%, against that guess's 24%."}, "notes": ["Charges from +1 to −1 were calculated, in a supercell of 63 atoms whose images lie 9.9 Å apart. There, at one mean-value k-point, away from Γ, VASP relaxed eleven defect structures with PBEsol, and then, with r²SCAN, the best at each charge that the defect held. A relaxation stops, often at its first step in the second functional, once it is predicted to gain under 4 meV more in the first or 8 meV in the second, and that gain is counted. One that runs out of steps may have up to 50 meV left. The size correction (after Kumagai and Oba) uses a static permittivity of 9.4 to 13.0 by axis.", "The remaining notes are on the crystal's structure and ground state.", "The gap of an oxide of Zn, Cd, In or tetravalent Sn in r²SCAN is often half the real one."], "caution": "Some of these results are doubtful; see the notes after them.", "structure": {"cell": {"a": 3.311, "c": 25.764}, "sites": [["Zn", "3a", 0, 0, 0], ["In", "3a", 0, 0, 0.2157], ["Ga", "3a", 0, 0, 0.4316], ["O", "3a", 0, 0, 0.0977], ["O", "3a", 0, 0, 0.3553], ["O", "3a", 0, 0, 0.5074], ["O", "3a", 0, 0, 0.9235]], "relaxed_in": "r²SCAN", "starting_structure": "a calculated one from the Materials Project"}, "values": {"host_band_gap_eV": 3.01, "stable_charges": [1, 0], "further_charges_may_be_stable": true, "transition_levels": [{"charges": "+1/0", "above_valence_band_eV": 2.98, "below_conduction_band_eV": 0.03, "kind": "shallow donor"}], "formation_energy_with_fermi_level_at_valence_band_top_eV": {"+1": -2.59, "0": 0.39}, "formation_energy_with_fermi_level_in_mid_gap_eV": -1.08, "growth_for_these_energies": {"favours_the_defect": "most", "chemical_potentials_from_elements_at_0_K_eV": {"Sc": -5.04, "Zn": -0.21}, "in_equilibrium_with": ["the phases into which the crystal would decompose, in its place", "solid In₂O₃ from the Materials Project", "solid ZnO from the Materials Project", "solid InO from Alexandria", "solid Sc₂O₃ from the Materials Project"]}}, "ground_state": {"method": "r²SCAN", "program": "our DFT code", "energy_above_hull_meV_per_atom": 22, "magnetic_order": "none"}, "notes_on_the_results": {"notes": ["Aligned by the mean electrostatic potential, HSE06's valence-band top lies 0.96 eV below r²SCAN's, and its conduction-band bottom 0.29 eV above r²SCAN's, whose gap is 1.76 eV with the supercell's settings. Unless it is said below, a deep level stays put while those edges move, so its depth changes by that edge's shift.", "With r²SCAN, VASP also relaxed the states that are stable or nearly so in a larger supercell, of 175 atoms whose images lie 12.8 Å apart, and corrected them likewise. That changed their energies by −0.02 eV at +1. The results include those changes, while the structures and any other state's energy are the first cell's. Counting from the valence-band top, the first cell alone gave (+1/0) shallow, about 0.029 eV from the conduction-band bottom by a hydrogen-like model.", "The level (+1/0) is shallow: no deeper state of its electron was found by a search that began in PBEsol, and a hydrogen-like model with a calculated band mass of 0.23 free-electron masses binds it by roughly 0.029 eV.", "At a charge of +1, it has 5 O at 2.01 to 2.31 Å, where Zn had 4 O at 1.99 Å.", "These energies put the crystal 22 meV per atom above its competing phases of other formulas, which is within the functional's error, so it is taken as level with them, which narrows the chemical potentials' range or fixes them.", "Where Sc has a partly filled d or f shell, its levels are less sure, since r²SCAN misplaces such a shell. At a charge of −1 the extra electrons spread widely from each of the search's usual starting structures that settled in PBEsol, whose conduction band lies too low. So four distorted starting structures were relaxed again at a k-point where that band lies 1.12 eV higher. None gave a settled structure with those electrons localised in the gap. A DX centre isn't ruled out.", "O₂ is taken as no richer than at 1000 K and 1 bar, and all else is at 0 K. With the Fermi level less than 2.59 eV above the valence-band top its energy is below zero, so it would form until it had pushed the Fermi level back.", "Only the nearest neighbours are listed, so longer bonds may be left out. HSE06 often makes so wide a gap too narrow, by a few tenths of an eV or, in the widest, by over 2 eV, so levels may lie further from one edge or both than is given, and one just inside the true gap may be missed. The edges' error also passes into the formation energies of charged states, and of those with a shallow or localised carrier.", "The functionals r²SCAN, HSE06 and DD-RSH-CAM agree that this defect can turn positive (a donor level), and that it is stable at a charge of +1 and 0. A level counts here however deep it is, and needn't dope the crystal. Further charges may be stable in each. The one level that can be compared is (+1/0): r²SCAN, HSE06 and DD-RSH-CAM make it shallow by the same hydrogen-like model, and differ by under 1% of the gap. These results aren't independent: each hybrid starts from r²SCAN's structures and spins and tries no other charge, and r²SCAN takes HSE06's band edges.", "Across a series of dopants on Zn's site in this crystal, r²SCAN, HSE06 and DD-RSH-CAM mostly agree on the trend of the levels that all three give as values. Among 15 dopants, 74 pairs of those levels have the same charges and lie at least 5% of the gap apart in some functional, and all three put 62 of these pairs in the same order. That leaves out any level that one of them doesn't settle, on which they may agree less. On whether a dopant can turn positive, negative, both or neither anywhere in the gap, they agree for 13 of the 15 whose stable charges all three give."]}, "run_times": {"this_property": ["Our DFT code, r²SCAN single point (7 atoms, 121 k-points): 4 s on 4 vCPUs (AMD EPYC).", "Our DFT code, HSE06 single point with band energies (7 atoms, 121 k-points, bands at 3 k-points): 31 s on 16 vCPUs (AMD EPYC).", "Our DFT code, r²SCAN single point with band energies (7 atoms, 432 k-points, bands at 4 k-points): 5 s on 4 vCPUs (AMD EPYC).", "Our DFT code, r²SCAN DFPT Γ-point phonons, permittivity and Born charges with their ground state (7 atoms, 256 k-points, further k-points of its own for the field's response): 15 s on 16 vCPUs (AMD EPYC).", "pydefect, finite-size charge corrections, 11 runs: 2 s each on 4 vCPUs, summing to 22 s.", "Its runs, timed or not, include those on the perfect crystal, and any on an element, but not those behind its hull of competing phases."]}}